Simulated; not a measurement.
{"formula": "RhIr5Ga6", "space_group": "Cmmm", "property": "Mössbauer parameters", "of": {"nucleus": "193Ir"}, "method": {"name": "r²SCAN", "program": "dft", "known_error": "These runs use's own PAW data, which differ from the ground state's."}, "notes": ["Spin–orbit coupling is left out, which can move the gradients at and beside Ir. In our tests it moved some heavy elements' by next to nothing, and Bi's in Bi₂Se₃ by over half."], "caution": "Some of these results are doubtful; see the notes after them.", "values": {"sites": {"Ir1": {"isomer_shift_mm_per_s": -1.23, "quadrupole_splitting_mm_per_s": -0.61, "Vzz_1e21_V_per_m2": -3.94, "asymmetry": 0.12, "Vzz_axis": "along c"}, "Ir2": {"isomer_shift_mm_per_s": -1.25, "quadrupole_splitting_mm_per_s": 0.25, "Vzz_1e21_V_per_m2": 1.48, "asymmetry": 0.69, "Vzz_axis": "along c"}, "Ir3": {"isomer_shift_mm_per_s": -1.31, "quadrupole_splitting_mm_per_s": 0.07}}, "mean_isomer_shift_mm_per_s": -1.27}, "structure": {"cell": {"a": 4.278, "b": 12.832, "c": 6.035}, "sites": [["Rh", "2a", 0, 0, 0], ["Ir", "2d", 0, 0, 0.5], ["Ir", "4i", 0, 0.3333, 0], ["Ir", "4j", 0, 0.3331, 0.5], ["Ga", "4l", 0, 0.5, 0.2479], ["Ga", "8n", 0, 0.1658, 0.2487]], "relaxed_in": "r²SCAN", "starting_structure": "a calculated one from the Alexandria database"}, "ground_state": {"method": "r²SCAN", "program": "dft", "energy_above_hull_meV_per_atom": 7, "magnetic_order": "none"}, "notes_on_the_results": {"notes": ["The parameters are for atoms at rest. Velocities are for the γ ray of 73 keV. The splitting has the sign of eQVzz, for the ground level's tabulated quadrupole moment Q of +751 mb (Stone, IAEA, INDC(NDS)-0833, 2021). A site's number counts its element's sites in the structure's order.", "At Ir1, a coarser mesh of k-points changes the quadrupole splitting by 0.09 mm/s.", "At Ir2, a coarser mesh of k-points changes the quadrupole splitting by 0.06 mm/s.", "At Ir3, a coarser mesh of k-points changes the quadrupole splitting by 0.05 mm/s.", "So its gradient, in 10²¹ V/m², isn't given as a value: Vzz = +0.43 along c and η = 0.40.", "By Löwdin's projections in the DFT code, Ir1's d orbitals hold 8.16 electrons, and dxy + dx²−y² − (dxz + dyz)/2 − dz² is −0.06, with z along the axis of Vzz; Ir2's d orbitals hold 8.16 electrons, and dxy + dx²−y² − (dxz + dyz)/2 − dz² is +0.03, with z along the axis of Vzz; Ir3's d orbitals hold 8.14 electrons, and dxy + dx²−y² − (dxz + dyz)/2 − dz² is +0.01, with z along the axis of Vzz. These counts move charge from anions to cations, so they compare only between sites with like neighbours, and to about 0.03 electron. A positive imbalance makes Vzz more positive, but uneven p orbitals, which aren't counted, often outweigh it.", "The isomer shift is against Ir metal, from the density at the nucleus by a straight line that is fitted to the measured shifts of 7 sites. So few sites make the known error itself unsure, and five of them are complex ions, which we calculated in salts of our own choice."]}, "run_times": {"this_property": ["r²SCAN single point with electric field gradients (12 atoms, 1,152 k-points): 1.8 min on 4 vCPUs (Intel Xeon).", "r²SCAN single point with electric field gradients on a coarser k-mesh as a check (12 atoms, 540 k-points): 2.0 min on 4 vCPUs (Intel Xeon).", "r²SCAN single point (12 atoms, 540 k-points): 45 s on 4 vCPUs (AMD EPYC).", "Together these used 18 vCPU-minutes."]}}